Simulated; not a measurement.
{"formula": "Hf7Co2As2", "space_group": "Imm2", "property": "Bader charges", "method": {"name": "r²SCAN, with Bader's analysis of the density", "program": "our DFT code", "known_error": "In our tests on over 100 crystals, our DFT code's and VASP's mean charges of an element differed by 0.01 e in the median, and by about 0.3 e at most, in perchlorates, where our DFT code's match a calculation with all the electrons."}, "notes": ["Sites are numbered by element in the order of the structure's list, and are given only where an element's atoms differ by 0.05 e or more.", "A Bader charge is not an oxidation state: in a salt it's usually smaller, and in an alloy it also counts how the atoms share the space.", "Our own script averages the atoms' charges, and gives any maximum of the density on a bond between two like atoms of a non-metal or metalloid to those atoms.", "Electrons between the atoms, as in an electride, count as an atom's unless the density has a maximum there.", "The values leave out spin–orbit coupling.", "The remaining notes are on the crystal's structure and ground state.", "r²SCAN puts the magnetic metals Cr, Fe and Co too low in energy beside many of their compounds, so one that has been made can seem unstable, most of all where that element is among its competing phases."], "values": {"mean_charges_e": {"Hf": 1.18, "Co": -2.32, "As": -1.8}, "charges_of_unlike_sites_e": {"Hf1": 0.96, "Hf2": 1.31, "Hf3": 1.06, "Hf4": 1.28}, "mean_basin_volumes_Å3": {"Hf": 16.4, "Co": 21.5, "As": 24.6}}, "structure": {"cell": {"a": 3.508, "b": 13.734, "c": 8.587}, "sites": [["Hf", "2a", 0, 0, 0], ["Hf", "4d", 0, 0.1256, 0.4123], ["Hf", "4d", 0, 0.3168, 0.622], ["Hf", "4d", 0, 0.3588, 0.2613], ["Co", "4d", 0, 0.2384, 0.9298], ["As", "2a", 0, 0, 0.6621], ["As", "2b", 0, 0.5, 0.7556]], "relaxed_in": "r²SCAN", "starting_structure": "a calculated one from the Alexandria database"}, "ground_state": {"method": "r²SCAN", "program": "our DFT code", "energy_above_hull_meV_per_atom": 46, "magnetic_order": "none"}, "run_times": {"this_property": ["Our DFT code, r²SCAN single point with Bader charges (11 atoms, 432 k-points): 3.6 min on 4 vCPUs (Intel Xeon)."]}}